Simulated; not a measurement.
{"formula": "BaDy2CuO5", "space_group": "Pnma", "property": "formation and cohesive energy", "units": {"formation energy": "eV per atom"}, "notes": ["The measured volume is a single paper's, mostly at room temperature, and other papers' can differ from it by 1 or 2%.", "These energies are for 0 K, without zero-point motion, and without spin–orbit coupling unless their method names it.", "The starting structure is a measured one from the Crystallography Open Database, with 36 atoms in the primitive cell.", "Our PAW files hold the 4f electrons of Dy in the core, as those of a trivalent ion, so its 4f moments and levels are left out unless a method treats that shell by name.", "The ground states with a U are in r²SCAN+U (U = 3 eV on Cu).", "Each ground state has the lowest of a few collinear magnetic orders, which needn't be the real crystal's.", "A method without structure_from relaxed the crystal itself. Its time sums all of its runs on this crystal, with any search of magnetic orders. A method with structure_from starts from that ground state, whose runs its time leaves out, and so does one with relaxed_again_from, which then relaxes the crystal by its own method. Runs on elements and free atoms, which many crystals share, are mostly left out too. Machines differ, so like runs' times can differ severalfold. K-points are counted before symmetry."], "calculated": {"the local density approximation": [{"method": "LDA", "program": "dft", "notes": ["Its PAW files were made for PBE, and in tests two programs' LDA formation energies typically differed by 0.01 eV per atom, and by 0.02 in oxides."], "values": {"formation energy": -3.063}, "volume_above_measured_percent": -6.4, "magnetic_order": "antiferromagnetic", "vCPU_hours": 13, "longest_run": "LDA relaxation (36 atoms, 80 k-points, spin-polarised, 7 steps): 7.5 min on 16 vCPUs (Intel Xeon)"}], "GGAs": [{"method": "BLYP", "program": "dft", "values": {"formation energy": -2.801}, "volume_above_measured_percent": 5.8, "magnetic_order": "antiferromagnetic", "vCPU_hours": 8.6, "longest_run": "BLYP single point with band energies (72 atoms, 45 k-points, bands at 48 k-points, spin-polarised): 9.8 min on 16 vCPUs (Intel Xeon)"}, {"method": "PBE", "program": "dft", "values": {"formation energy": -2.691}, "volume_above_measured_percent": 1.4, "magnetic_order": "antiferromagnetic", "vCPU_hours": 10, "longest_run": "PBE single point with band energies (72 atoms, 48 k-points, bands at 45 k-points, spin-polarised): 8.8 min on 16 vCPUs (Intel Xeon)"}, {"method": "PBEsol", "program": "dft", "values": {"formation energy": -2.8}, "volume_above_measured_percent": -3.3, "magnetic_order": "antiferromagnetic", "vCPU_hours": 15, "longest_run": "PBEsol single point (72 atoms, 108 k-points, spin-polarised): 14 min on 16 vCPUs (Intel Xeon)"}, {"method": "revPBE", "program": "dft", "values": {"formation energy": -2.533}, "volume_above_measured_percent": 4.0, "magnetic_order": "antiferromagnetic", "vCPU_hours": 9.4, "longest_run": "revPBE single point with band energies (72 atoms, 45 k-points, bands at 48 k-points, spin-polarised): 7.7 min on 16 vCPUs (AMD EPYC)"}, {"method": "RPBE", "program": "dft", "values": {"formation energy": -2.515}, "volume_above_measured_percent": 5.0, "magnetic_order": "antiferromagnetic", "vCPU_hours": 9.7, "longest_run": "RPBE single point with band energies (72 atoms, 45 k-points, bands at 39 k-points, spin-polarised): 9.1 min on 16 vCPUs (Intel Xeon)"}], "GGAs with dispersion forces": [{"method": "PBE+D3", "program": "dft", "values": {"formation energy": -2.78}, "volume_above_measured_percent": -1.2, "magnetic_order": "antiferromagnetic", "vCPU_hours": 11, "longest_run": "PBE+D3 single point with band energies (72 atoms, 48 k-points, bands at 45 k-points, spin-polarised): 11 min on 16 vCPUs (Intel Xeon)"}, {"method": "revPBE+D3", "program": "dft", "values": {"formation energy": -2.698}, "volume_above_measured_percent": -1.1, "magnetic_order": "antiferromagnetic", "vCPU_hours": 10.0, "longest_run": "revPBE+D3 single point with band energies (72 atoms, 48 k-points, bands at 47 k-points, spin-polarised): 11 min on 16 vCPUs (Intel Xeon)"}], "meta-GGAs": [{"method": "r²SCAN", "program": "dft", "values": {}, "volume_above_measured_percent": -1.4, "magnetic_order": "antiferromagnetic", "vCPU_hours": 7.6, "longest_run": "r²SCAN single point with band energies (72 atoms, 48 k-points, bands at 34 k-points, spin-polarised): 7.6 min on 16 vCPUs (Intel Xeon)"}, {"method": "r²SCAN+D3", "program": "dft", "values": {"formation energy": -3.062}, "volume_above_measured_percent": -2.5, "magnetic_order": "antiferromagnetic", "vCPU_hours": 7.4, "longest_run": "r²SCAN+D3 single point with band energies (72 atoms, 48 k-points, bands at 55 k-points, spin-polarised): 7.5 min on 16 vCPUs (Intel Xeon)"}, {"method": "r²SCAN+D4", "program": "dft", "values": {"formation energy": -3.063}, "volume_above_measured_percent": -2.1, "magnetic_order": "antiferromagnetic", "vCPU_hours": 6.5, "longest_run": "r²SCAN+D4 single point with band energies (72 atoms, 48 k-points, bands at 34 k-points, spin-polarised): 5.7 min on 16 vCPUs (Intel Xeon)"}, {"method": "r²SCAN+rVV10", "program": "dft", "values": {}, "volume_above_measured_percent": -2.6, "magnetic_order": "antiferromagnetic", "vCPU_hours": 6.9, "longest_run": "r²SCAN+rVV10 single point with band energies (72 atoms, 48 k-points, bands at 34 k-points, spin-polarised): 4.7 min on 16 vCPUs (Intel Xeon)"}], "functionals with a Hubbard U": [{"method": "r²SCAN+U", "program": "dft", "is_fitted_to_such_measurements": true, "notes": ["The reference energies of O₂, F₂, Cl₂ and each metal with a U, and most values of U, were fitted to measured formation enthalpies, which may have included this crystal's."], "values": {}, "volume_above_measured_percent": -1.3, "magnetic_order": "antiferromagnetic", "vCPU_hours": 6.7, "longest_run": "r²SCAN+U single point with band energies (72 atoms, 48 k-points, bands at 43 k-points, spin-polarised): 3.9 min on 16 vCPUs (AMD EPYC)"}], "hybrid functionals": [{"method": "B3LYP", "program": "dft", "values": {"formation energy": -2.971}, "volume_above_measured_percent": 2.3, "magnetic_order": "antiferromagnetic", "vCPU_hours": 50, "longest_run": "B3LYP single point with band energies (72 atoms, 4 k-points, bands at 3 k-points, spin-polarised): 27 min on 32 vCPUs (Intel Xeon)"}, {"method": "HSE06", "program": "dft", "values": {"formation energy": -2.836}, "volume_above_measured_percent": -1.4, "magnetic_order": "antiferromagnetic", "vCPU_hours": 34, "longest_run": "HSE06 relaxation (72 atoms, 3 k-points, spin-polarised, 6 steps): 17 min on 32 vCPUs (AMD EPYC)"}, {"method": "HSE06+D3", "program": "dft", "values": {"formation energy": -2.958}, "volume_above_measured_percent": -4.7, "magnetic_order": "antiferromagnetic", "vCPU_hours": 44, "longest_run": "HSE06+D3 relaxation (72 atoms, 3 k-points, spin-polarised, 7 steps): 32 min on 32 vCPUs (Intel Xeon)"}, {"method": "HSEsol", "program": "dft", "values": {"formation energy": -2.943}, "volume_above_measured_percent": -4.4, "magnetic_order": "antiferromagnetic", "vCPU_hours": 48, "longest_run": "HSEsol relaxation (36 atoms, 6 k-points, spin-polarised, 7 steps): 39 min on 16 vCPUs (Intel Xeon)"}, {"method": "PBE0", "program": "dft", "values": {}, "volume_above_measured_percent": -1.4, "magnetic_order": "antiferromagnetic", "vCPU_hours": 47, "longest_run": "PBE0 relaxation (72 atoms, 3 k-points, spin-polarised, 6 steps): 28 min on 32 vCPUs (Intel Xeon)"}, {"method": "r²SCAN0", "program": "dft", "values": {"formation energy": -3.083}, "volume_above_measured_percent": -2.7, "magnetic_order": "antiferromagnetic", "vCPU_hours": 51, "longest_run": "r²SCAN0 relaxation (72 atoms, 3 k-points, spin-polarised, 7 steps): 38 min on 32 vCPUs (AMD EPYC)"}, {"method": "r²SCANh", "program": "dft", "values": {"formation energy": -3.042}, "volume_above_measured_percent": -1.9, "magnetic_order": "antiferromagnetic", "vCPU_hours": 41, "longest_run": "r²SCANh relaxation (72 atoms, 3 k-points, spin-polarised, 5 steps): 28 min on 32 vCPUs (Intel Xeon)"}]}}